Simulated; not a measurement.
{"series": "on amorphous SiO₂ with 4.1 OH per nm²: AlMe₃ monomer loses one Me after another, the first as it arrives from the gas", "what_changes": "the number of ligands already lost", "about": "These values are gathered from the members' own records, and the series may have further members that aren't given here. A pair of members is compared in the methods that have both. The methods disagree on it if two put it in opposite orders, each by more than any stated margin, and it's otherwise too close to tell if one is within that margin. Signs are counted likewise. A percentage is null where the mean size is within the margin. Agreement between methods doesn't show that they're right.", "quantities": [{"quantity": "the barrier from the lowest earlier minimum on the surface to the saddle, in eV", "methods_and_checks": ["Plane-wave PAW DFT on slabs in the DFT code, with no zero-point terms. A learned potential proposed the structures, r²SCAN+rVV10 converged them, and any other method is a single point on those. This sort of step missed our check against measurements. Against 4 measured apparent activation energies, of silanes with silica's OH and of water with Al–CH₃, with zero-point terms added, r²SCAN+rVV10 was off by 0.27 eV on average (31% of their mean size), and too low in 2. On the same structures the error was 0.26 eV (30%) in HSE06-D3(BJ), 0.28 eV (33%) in rev-vdW-DF2, 0.48 eV (56%) in RPBE. Of 5 differences over 0.3 eV between those cases, r²SCAN+rVV10 had the right sign in 3, and was off by 0.45 eV (55%) on average. One reference was measured in supercritical CO₂, and one is our slope through two measured rates. No barrier of a metal precursor, or on a nitride, was checked. As a rough test of energies, one molecule's ligand exchanges in r²SCAN+rVV10 released this share of a whole cycle's measured heat, which includes the film's condensation: 72% for Al₂O₃. RPBE has no dispersion term, so can put a state that dispersion binds, as it does a large adsorbed molecule, far too high. The methods' agreement is therefore also counted without it. A value “on a cluster” is a hybrid's on the slab, corrected to the named method on a cluster that is cut from it, and so isn't independent of that hybrid's."], "members": [{"member": "1", "note": "Its own record lists a doubt. Its first exchange was kept to paired silanols, and so may be at another site than that exchange's own record has. Its path starts with a bond already parted, so its barrier may be only a later part's. It lies at whichever site of one amorphous patch its own search chose, so a difference from another member can be that of their sites.", "r²SCAN+rVV10": 0.57, "CCSD(T) on a cluster": 0.69, "HSE06-D3(BJ)": 0.61, "rev-vdW-DF2": 0.55, "RPBE": 0.64, "ωB97M-V": 0.67}, {"member": "2", "note": "Its own record lists a doubt. Its first exchange was kept to paired silanols, and so may be at another site than that exchange's own record has. It lies at whichever site of one amorphous patch its own search chose, so a difference from another member can be that of their sites.", "r²SCAN+rVV10": 0.98, "CCSD(T) on a cluster": 1.19, "HSE06-D3(BJ)": 1.05, "rev-vdW-DF2": 0.98, "RPBE": 1.07, "ωB97M-V": 1.16}], "agreement": {"margin": 0.03, "all methods but CCSD(T) on a cluster and RPBE": {"on_each_member's_sign": {"agree": 2, "disagree": 0}, "on_each_pair's_order": {"agree": 1, "disagree": 0}}, "all methods": {"on_each_member's_sign": {"agree": 2, "disagree": 0}, "on_each_pair's_order": {"agree": 1, "disagree": 0}}, "HSE06-D3(BJ) against r²SCAN+rVV10": {"on_each_member's_sign": {"agree": 2, "disagree": 0}, "on_each_pair's_order": {"agree": 1, "disagree": 0}, "mean_difference": 0.055, "mean_absolute_difference_as_percent_of_the_mean_size": 7.1, "mean_absolute_difference_in_changes_between_members_as_percent_of_their_mean_size": 7.3}, "rev-vdW-DF2 against r²SCAN+rVV10": {"on_each_member's_sign": {"agree": 2, "disagree": 0}, "on_each_pair's_order": {"agree": 1, "disagree": 0}, "mean_difference": -0.01, "mean_absolute_difference_as_percent_of_the_mean_size": 1.3, "mean_absolute_difference_in_changes_between_members_as_percent_of_their_mean_size": 4.9}, "ωB97M-V against r²SCAN+rVV10": {"on_each_member's_sign": {"agree": 2, "disagree": 0}, "on_each_pair's_order": {"agree": 1, "disagree": 0}, "mean_difference": 0.14, "mean_absolute_difference_as_percent_of_the_mean_size": 18.1, "mean_absolute_difference_in_changes_between_members_as_percent_of_their_mean_size": 19.5}, "CCSD(T) on a cluster against r²SCAN+rVV10": {"on_each_member's_sign": {"agree": 2, "disagree": 0}, "on_each_pair's_order": {"agree": 1, "disagree": 0}, "mean_difference": 0.165, "mean_absolute_difference_as_percent_of_the_mean_size": 21.3, "mean_absolute_difference_in_changes_between_members_as_percent_of_their_mean_size": 22.0}, "RPBE against r²SCAN+rVV10": {"on_each_member's_sign": {"agree": 2, "disagree": 0}, "on_each_pair's_order": {"agree": 1, "disagree": 0}, "mean_difference": 0.08, "mean_absolute_difference_as_percent_of_the_mean_size": 10.3, "mean_absolute_difference_in_changes_between_members_as_percent_of_their_mean_size": 4.9}}}, {"quantity": "the largest rise on the whole way from the reactants to the products, any desorption included, in eV", "methods_and_checks": ["Plane-wave PAW DFT on slabs in the DFT code, with no zero-point terms. A learned potential proposed the structures, r²SCAN+rVV10 converged them, and any other method is a single point on those. This sort of step missed our check against measurements. Against 4 measured apparent activation energies, of silanes with silica's OH and of water with Al–CH₃, with zero-point terms added, r²SCAN+rVV10 was off by 0.27 eV on average (31% of their mean size), and too low in 2. On the same structures the error was 0.26 eV (30%) in HSE06-D3(BJ), 0.28 eV (33%) in rev-vdW-DF2, 0.48 eV (56%) in RPBE. Of 5 differences over 0.3 eV between those cases, r²SCAN+rVV10 had the right sign in 3, and was off by 0.45 eV (55%) on average. One reference was measured in supercritical CO₂, and one is our slope through two measured rates. No barrier of a metal precursor, or on a nitride, was checked. As a rough test of energies, one molecule's ligand exchanges in r²SCAN+rVV10 released this share of a whole cycle's measured heat, which includes the film's condensation: 72% for Al₂O₃. RPBE has no dispersion term, so can put a state that dispersion binds, as it does a large adsorbed molecule, far too high. The methods' agreement is therefore also counted without it. A value “on a cluster” is a hybrid's on the slab, corrected to the named method on a cluster that is cut from it, and so isn't independent of that hybrid's."], "members": [{"member": "1", "note": "Its own record lists a doubt. Its first exchange was kept to paired silanols, and so may be at another site than that exchange's own record has. Its path starts with a bond already parted, so its barrier may be only a later part's. It lies at whichever site of one amorphous patch its own search chose, so a difference from another member can be that of their sites.", "r²SCAN+rVV10": 0.57, "CCSD(T) on a cluster": 0.69, "HSE06-D3(BJ)": 0.61, "rev-vdW-DF2": 0.55, "RPBE": 0.64, "ωB97M-V": 0.67}, {"member": "2", "note": "Its own record lists a doubt. Its first exchange was kept to paired silanols, and so may be at another site than that exchange's own record has. It lies at whichever site of one amorphous patch its own search chose, so a difference from another member can be that of their sites.", "r²SCAN+rVV10": 0.98, "CCSD(T) on a cluster": 1.19, "HSE06-D3(BJ)": 1.05, "rev-vdW-DF2": 0.98, "RPBE": 1.07, "ωB97M-V": 1.16}], "agreement": {"margin": 0.03, "all methods but CCSD(T) on a cluster and RPBE": {"on_each_member's_sign": {"agree": 2, "disagree": 0}, "on_each_pair's_order": {"agree": 1, "disagree": 0}}, "all methods": {"on_each_member's_sign": {"agree": 2, "disagree": 0}, "on_each_pair's_order": {"agree": 1, "disagree": 0}}, "HSE06-D3(BJ) against r²SCAN+rVV10": {"on_each_member's_sign": {"agree": 2, "disagree": 0}, "on_each_pair's_order": {"agree": 1, "disagree": 0}, "mean_difference": 0.055, "mean_absolute_difference_as_percent_of_the_mean_size": 7.1, "mean_absolute_difference_in_changes_between_members_as_percent_of_their_mean_size": 7.3}, "rev-vdW-DF2 against r²SCAN+rVV10": {"on_each_member's_sign": {"agree": 2, "disagree": 0}, "on_each_pair's_order": {"agree": 1, "disagree": 0}, "mean_difference": -0.01, "mean_absolute_difference_as_percent_of_the_mean_size": 1.3, "mean_absolute_difference_in_changes_between_members_as_percent_of_their_mean_size": 4.9}, "ωB97M-V against r²SCAN+rVV10": {"on_each_member's_sign": {"agree": 2, "disagree": 0}, "on_each_pair's_order": {"agree": 1, "disagree": 0}, "mean_difference": 0.14, "mean_absolute_difference_as_percent_of_the_mean_size": 18.1, "mean_absolute_difference_in_changes_between_members_as_percent_of_their_mean_size": 19.5}, "CCSD(T) on a cluster against r²SCAN+rVV10": {"on_each_member's_sign": {"agree": 2, "disagree": 0}, "on_each_pair's_order": {"agree": 1, "disagree": 0}, "mean_difference": 0.165, "mean_absolute_difference_as_percent_of_the_mean_size": 21.3, "mean_absolute_difference_in_changes_between_members_as_percent_of_their_mean_size": 22.0}, "RPBE against r²SCAN+rVV10": {"on_each_member's_sign": {"agree": 2, "disagree": 0}, "on_each_pair's_order": {"agree": 1, "disagree": 0}, "mean_difference": 0.08, "mean_absolute_difference_as_percent_of_the_mean_size": 10.3, "mean_absolute_difference_in_changes_between_members_as_percent_of_their_mean_size": 4.9}}}, {"quantity": "the reaction energy, in eV", "methods_and_checks": ["Plane-wave PAW DFT on slabs in the DFT code, with no zero-point terms. A learned potential proposed the structures, r²SCAN+rVV10 converged them, and any other method is a single point on those. This sort of step missed our check against measurements. Against 4 measured apparent activation energies, of silanes with silica's OH and of water with Al–CH₃, with zero-point terms added, r²SCAN+rVV10 was off by 0.27 eV on average (31% of their mean size), and too low in 2. On the same structures the error was 0.26 eV (30%) in HSE06-D3(BJ), 0.28 eV (33%) in rev-vdW-DF2, 0.48 eV (56%) in RPBE. Of 5 differences over 0.3 eV between those cases, r²SCAN+rVV10 had the right sign in 3, and was off by 0.45 eV (55%) on average. One reference was measured in supercritical CO₂, and one is our slope through two measured rates. No barrier of a metal precursor, or on a nitride, was checked. As a rough test of energies, one molecule's ligand exchanges in r²SCAN+rVV10 released this share of a whole cycle's measured heat, which includes the film's condensation: 72% for Al₂O₃. RPBE has no dispersion term, so can put a state that dispersion binds, as it does a large adsorbed molecule, far too high. The methods' agreement is therefore also counted without it. A value “on a cluster” is a hybrid's on the slab, corrected to the named method on a cluster that is cut from it, and so isn't independent of that hybrid's."], "members": [{"member": "1", "note": "Its own record lists a doubt. Its first exchange was kept to paired silanols, and so may be at another site than that exchange's own record has. Its path starts with a bond already parted, so its barrier may be only a later part's. It lies at whichever site of one amorphous patch its own search chose, so a difference from another member can be that of their sites.", "r²SCAN+rVV10": -0.65, "CCSD(T) on a cluster": -0.71, "HSE06-D3(BJ)": -0.6, "rev-vdW-DF2": -0.71, "RPBE": -1.0, "ωB97M-V": -0.67}, {"member": "2", "note": "Its own record lists a doubt. Its first exchange was kept to paired silanols, and so may be at another site than that exchange's own record has. It lies at whichever site of one amorphous patch its own search chose, so a difference from another member can be that of their sites.", "r²SCAN+rVV10": 0.08, "CCSD(T) on a cluster": 0.03, "HSE06-D3(BJ)": 0.12, "rev-vdW-DF2": 0.04, "RPBE": -0.13, "ωB97M-V": 0.08}], "agreement": {"margin": 0.03, "all methods but CCSD(T) on a cluster and RPBE": {"on_each_member's_sign": {"agree": 2, "disagree": 0}, "on_each_pair's_order": {"agree": 1, "disagree": 0}}, "all methods": {"on_each_member's_sign": {"agree": 1, "disagree": 1}, "on_each_pair's_order": {"agree": 1, "disagree": 0}}, "HSE06-D3(BJ) against r²SCAN+rVV10": {"on_each_member's_sign": {"agree": 2, "disagree": 0}, "on_each_pair's_order": {"agree": 1, "disagree": 0}, "mean_difference": 0.045, "mean_absolute_difference_as_percent_of_the_mean_size": 12.3, "mean_absolute_difference_in_changes_between_members_as_percent_of_their_mean_size": 1.4}, "rev-vdW-DF2 against r²SCAN+rVV10": {"on_each_member's_sign": {"agree": 2, "disagree": 0}, "on_each_pair's_order": {"agree": 1, "disagree": 0}, "mean_difference": -0.05, "mean_absolute_difference_as_percent_of_the_mean_size": 13.7, "mean_absolute_difference_in_changes_between_members_as_percent_of_their_mean_size": 2.7}, "ωB97M-V against r²SCAN+rVV10": {"on_each_member's_sign": {"agree": 2, "disagree": 0}, "on_each_pair's_order": {"agree": 1, "disagree": 0}, "mean_difference": -0.01, "mean_absolute_difference_as_percent_of_the_mean_size": 2.7, "mean_absolute_difference_in_changes_between_members_as_percent_of_their_mean_size": 2.7}, "CCSD(T) on a cluster against r²SCAN+rVV10": {"on_each_member's_sign": {"agree": 1, "disagree": 0, "too_close_to_tell": 1}, "on_each_pair's_order": {"agree": 1, "disagree": 0}, "mean_difference": -0.055, "mean_absolute_difference_as_percent_of_the_mean_size": 15.1, "mean_absolute_difference_in_changes_between_members_as_percent_of_their_mean_size": 1.4}, "RPBE against r²SCAN+rVV10": {"on_each_member's_sign": {"agree": 1, "disagree": 1}, "on_each_pair's_order": {"agree": 1, "disagree": 0}, "mean_difference": -0.28, "mean_absolute_difference_as_percent_of_the_mean_size": 76.7, "mean_absolute_difference_in_changes_between_members_as_percent_of_their_mean_size": 19.2}}}]}